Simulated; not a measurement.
{"formula": "CdVO3Cl", "space_group": "Pnma", "property": "Bader charges", "method": {"name": "r²SCAN, with Bader's analysis of the density", "program": "our DFT code", "known_error": "In our tests on over 100 crystals, our DFT code's and VASP's mean charges of an element differed by 0.01 e in the median, and by about 0.3 e at most, in perchlorates, where our DFT code's match a calculation with all the electrons."}, "notes": ["Sites are numbered by element in the order of the structure's list, and are given only where an element's atoms differ by 0.05 e or more.", "A Bader charge is not an oxidation state: in a salt it's usually smaller, and in an alloy it also counts how the atoms share the space.", "Our own script averages the atoms' charges, and gives any maximum of the density on a bond between two like atoms of a non-metal or metalloid to those atoms.", "The remaining notes are on the crystal's structure and ground state.", "In our tests on thirteen oxides of pentavalent V, the gap in r²SCAN was from 13% narrower than the measured one to 30% wider, and more often wider."], "structure": {"cell": {"a": 15.822, "b": 3.643, "c": 6.864}, "sites": [["Cd", "4c", 0.1676, 0.25, 0.0769], ["V", "4c", 0.4962, 0.25, 0.8181], ["O", "4c", 0.0088, 0.25, 0.3953], ["O", "4c", 0.0786, 0.25, 0.822], ["O", "4c", 0.4074, 0.25, 0.6819], ["Cl", "4c", 0.2307, 0.25, 0.4401]], "relaxed_in": "r²SCAN", "starting_structure": "a calculated one from the Materials Project"}, "values": {"mean_charges_e": {"Cd": 1.36, "V": 2.31, "O": -1.02, "Cl": -0.62}, "charges_of_unlike_sites_e": {"O1": -1.14, "O2": -0.89, "O3": -1.02}, "mean_basin_volumes_Å3": {"Cd": 15.1, "V": 7.2, "O": 15.5, "Cl": 29.5}}, "ground_state": {"method": "r²SCAN", "program": "our DFT code", "energy_above_hull_meV_per_atom": 4, "magnetic_order": "none"}, "run_times": {"this_property": ["Our DFT code, r²SCAN single point with Bader charges (24 atoms, 100 k-points): 22 s on 16 vCPUs (AMD EPYC)."]}}